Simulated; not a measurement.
{"step": "Si(CH3)3* → Si(CH3)2* + CH3*", "face": "W(110)", "about": "Part of a network of reactions for the thermal atomic layer deposition of W on itself. The slab was cut from the crystal at rev-vdW-DF2's lattice (a = 3.172 Å), and is 6.7 Å thick, with its lowest 50% of atoms held. In rev-vdW-DF2's tests of this slab with Cl, CO and an adatom, a finer k-mesh than the energies' moved an energy of adsorption by up to 0.04 eV (2.1%), a wider cell (where the site was the same) by 0.010 eV (0.5%), and more held layers by 0.02 eV (0.8%), where the percentages are of those energies' mean size.", "method": "Plane-wave PAW DFT in our DFT code. rev-vdW-DF2 made the structures and vibrations, from starts that learned potentials proposed, and r²SCAN+rVV10, optB88-vdW and RPBE are single points on those structures. optB88-vdW is close kin to rev-vdW-DF2, so their agreement shows little, and RPBE has no dispersion, so it binds large fragments too weakly. A star marks what is adsorbed. Each fragment is alone in its cell on a clean face, where a film that grows is crowded and rough. Energies are electronic, with no zero-point energy unless they say so. The slab is W64, with its lowest 32 atoms held, in a cell of 1.14 nm² by 25 Å, with a dipole correction. Its k-mesh is 3×3 for structures and 3×3 for energies, which are extrapolated from a Gaussian smearing of 0.2 eV. Each energy had a search for lower electronic states. rev-vdW-DF2's also tested for a magnet, and the other methods have spin only where it found one. Wavenumbers are with the slab held still, so by the reduced mass the stretch of a bond to one of its atoms is too low, by up to about half where that atom is much the lighter. Reactants and products are each at their lowest found, and apart, from runs that aren't among those timed here. Atoms count as bonded within 1.22 times the sum of their covalent radii plus 0.1 Å, and hollows of different stacking aren't told apart.", "search": "The learned potential PET-MAD began 18 scans and 40 guesses with the bonds half made, and refined the lowest, which it also tried at 24 other places. Another learned potential climbed from 32 copies of the lowest tops. DFT tried 3 of the lowest paths, and a lower one may exist. Moves between sites and conformers are taken to be faster than the step. One calculator jumped between all these structures, which is the likely cause of any warning on its trajectory's energy.", "known_errors": ["Against 15 barriers of small molecules on Ru, Rh, Ir and NiAl, derived from measurements (three are those of functionals that match molecular beams, one of them RPBE), the mean absolute error was 0.41 eV (46% of the mean size) in rev-vdW-DF2, 0.50 (55%) in r²SCAN+rVV10, 0.35 (39%) in optB88-vdW and 0.16 (18%) in RPBE. On average rev-vdW-DF2 put the 7 from the gas 0.56 eV (77%) too low, the 5 splittings on the surface 0.29 eV (31%) too low and the 3 recombinations 0.28 eV (22%) too high. In rev-vdW-DF2, 29 differences between them of over 0.2 eV (0.87 on average) were 58% off, and 86% had the right sign. So rev-vdW-DF2 missed our pass mark (0.2 eV and 25%, with differences under 50% off and 85% right in sign). RPBE met it. Trends between faces are barely tested. No measured case had a halogen, a precursor or a large ligand, or was on Mo or a silicide.", "A random 162 steps were searched again on PET-MAD alone, about three times as hard and from another seed. In rev-vdW-DF2 its top was over 0.1 eV lower (about 14% of a typical barrier) in 24, and that much higher in 11. Only 10 of the lower ones were converged saddles that lead to the products, and those were at most 0.5 eV lower.", "As a test of the program alone, VASP made r²SCAN+rVV10 single points on the same structures for 1099 steps of smaller fragments without spin. Its barriers differed from our DFT code's by a mean 0.004 eV (0.6% of their mean size), and by at most 0.03."], "outcome": "The top is a saddle that was converged on DFT's forces, with a negative curvature along its mode. DFT relaxations from its two sides gave the structures before and after it. Those could stop at 0.05 eV/Å, so either may be a shelf and no true minimum.", "top_above_the_reactants_eV": {"rev-vdW-DF2": 0.48, "r²SCAN+rVV10": 0.51, "optB88-vdW": 0.5, "RPBE": 0.51, "range": "0.03 eV, 6% of their mean size (0.03 eV without RPBE)"}, "reaction_energy_eV": {"rev-vdW-DF2": -0.51, "r²SCAN+rVV10": -0.62, "optB88-vdW": -0.41, "RPBE": -0.45, "range": "0.21 eV, 42% of their mean size (0.21 eV without RPBE)", "signs": "agree"}, "rates": {"about": "By transition-state theory, at kT/h over the highest in free energy of the top and the two sides, with no tunnelling, diffusion or count of equivalent paths. Where two fragments meet, a constant is per site, and is to be multiplied by both coverages. The adsorbate's atoms vibrate harmonically on a rigid slab, with imaginary modes and those under 50 cm⁻¹ raised to that, which understates the entropy of what is loosely bound.", "°C": [200, 300, 400], "forward": {"rev-vdW-DF2_zero_point_change_to_the_top_eV": -0.04, "rev-vdW-DF2_prefactor_over_the_top_at_300_°C_per_s": "1.0e+13", "log10_rate_constant_per_s": {"rev-vdW-DF2": [8.3, 9.2, 9.8], "r²SCAN+rVV10": [7.9, 8.8, 9.5], "optB88-vdW": [8.0, 8.9, 9.6], "RPBE": [8.0, 8.9, 9.5], "range": [0.4, 0.4, 0.3], "range_without_RPBE": [0.4, 0.4, 0.3]}}, "backward": {"rev-vdW-DF2_zero_point_change_to_the_top_eV": 0.04, "rev-vdW-DF2_prefactor_over_the_top_at_300_°C_per_s": "7.4e+12", "log10_rate_constant_per_s": {"rev-vdW-DF2": [1.9, 3.9, 5.2], "r²SCAN+rVV10": [0.4, 2.6, 4.1], "optB88-vdW": [2.8, 4.6, 5.8], "RPBE": [2.2, 4.1, 5.4], "range": [2.4, 2.0, 1.7], "range_without_RPBE": [2.4, 2.0, 1.7]}}}, "in_rev-vdW-DF2": {"apart": {"Si(CH3)3*": "Si to 3 W; C to 1 W (×2); H to 1 W (×2)", "CH3*": "C to 3 W", "Si(CH3)2*": "Si to 4 W; C to 1 W"}, "along_the_path": {"before": {"eV_against_the_top_on_the_structures_mesh": -0.39, "parting_Si5–C10_Å": 1.92, "bonded": "C to 1 W (×2); Si to 3 W"}, "top": {"eV_against_the_top_on_the_structures_mesh": 0.0, "parting_Si5–C10_Å": 2.34, "bonded": "C to 1 W (×2); Si to 3 W"}, "after": {"eV_against_the_top_on_the_structures_mesh": -0.65, "parting_Si5–C10_Å": 3.31, "bonded": "C to 1 W; Si to 4 W; C to 2 W; H to 1 W"}}, "at_the_top": {"bonds_to_the_slab_Å": {"C1–W(s)": [2.67], "Si5–W(s)": [2.57, 2.6, 2.7], "C10–W(s)": [2.39]}, "own_bonds_Å": {"C1–Si5": 1.93, "Si5–C6": 1.9, "Si5–C10": 2.34}, "bader_charge_e": -0.4, "bader_charges_e": {"C1": -0.75, "Si5": 1.37, "C6": -0.68, "C10": -0.46}, "work_function_eV": {"clean": 5.02, "with_it": 4.3}, "d_band_centre_of_the_bonded_atoms_when_clean_eV": 0.0, "largest_move_of_a_slab_atom_Å": 0.12, "wavenumbers_cm-1": "231i 76 103 107 131 150 173 212 216 247 287 314 349 560 596 650 663 702 719 755 819 1198 1217 1279 1298 1351 1374 1391 1401 1404 2620 2797 2903 2930 2938 2998 3009 3011 3034", "structure_Å": "C1 0.00 0.00 2.72; H2 0.74 0.54 2.06; H3 0.61 -0.73 3.27; H4 -0.36 0.79 3.40; Si5 -1.53 -0.96 2.04; C6 -2.05 -1.98 3.55; H7 -2.02 -1.37 4.47; H8 -1.34 -2.82 3.66; H9 -3.06 -2.40 3.41; C10 -3.23 0.60 2.42; H11 -3.54 1.67 2.32; H12 -2.51 0.69 3.26; H13 -4.10 0.05 2.80; W(s) -0.06 0.14 0.06; W(s) -2.85 0.11 0.11; W(s) -1.92 -2.52 0.01"}}, "run_times": ["a search for a fragment's poses with the learned potential PET-MAD (77 atoms): 512 s on 16 vCPUs (AMD EPYC).", "a search for a step's saddles with the learned potential PET-MAD (77 atoms): 773 s on 16 vCPUs (AMD EPYC).", "rev-vdW-DF2 search for a saddle and its ends in our DFT code, with the learned potential PET-MAD choosing the steps (77 atoms): 1,543 s on 16 vCPUs (AMD EPYC).", "rev-vdW-DF2 relaxation of a slab in our DFT code (64 atoms): 78 s on 16 vCPUs (Intel Xeon).", "rev-vdW-DF2 single point on a slab in our DFT code, with a search for lower electronic states, 3 runs (64 to 77 atoms): 122 to 322 s each on 16 vCPUs (AMD EPYC, Intel Xeon).", "r²SCAN+rVV10 single point on a slab in our DFT code, with a search for lower electronic states, 2 runs (64 to 77 atoms): 151 to 398 s each on 16 vCPUs (AMD EPYC).", "optB88-vdW single point on a slab in our DFT code, with a search for lower electronic states, 2 runs (64 to 77 atoms): 45 to 74 s each on 16 vCPUs (AMD EPYC).", "RPBE single point on a slab in our DFT code, with a search for lower electronic states, 2 runs (64 to 77 atoms): 29 to 53 s each on 16 vCPUs (AMD EPYC).", "searches for saddles and their ends with a learned potential, and not DFT (77 atoms): 11 s on one shared H100.", "rev-vdW-DF2 force constants of an adsorbate by finite differences in our DFT code, 3 runs (77 atoms): 1,082 to 2,540 s each on 16 vCPUs (AMD EPYC, Intel Xeon)."]}